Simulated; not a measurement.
{"formula": "Tl2NdPmSe4", "space_group": "P2/m", "property": "effective masses", "method": {"name": "r²SCAN+rVV10 without spin–orbit coupling or phonons, as the bare bands' conductivity masses, averaged over each edge's carriers at 300 K", "program": "Our DFT code and BoltzTraP2 26.3.1", "known_error": "We have no test with 4f electrons in the core, and in our tests against HSE06 with spin–orbit coupling, r²SCAN's mean masses were 8% off for the electrons of 12 semiconductors and 13% off for the holes of nine, which were mostly too light."}, "notes": ["A carrier's mass is the harmonic mean over directions.", "The distance to the next band is the least at one k-point, among the states within 0.1 eV of the edge.", "Spin–orbit coupling on its heavy atoms can change the masses markedly.", "Real 4f levels, which are left out, can lie within the gap, and then take the place of a band edge.", "Coordinates of k are in the reciprocal axes of the conventional cell.", "The remaining notes are on the crystal's structure and ground state.", "Nd and Pm are calculated as trivalent, with their 4f electrons held in the core, so those moments and levels are left out. Their PAW files are pslibrary's, regenerated with an added f projector that was set by agreement with VASP.", "The gap in r²SCAN+rVV10 is typically 20 to 30% too narrow, by our tests.", "The ground state's values with spin–orbit coupling are our DFT code's without it, plus the changes that VASP finds in r²SCAN, since our DFT code can't add it with our PAW files that hold 4f electrons in the core."], "values": {"electron_mass_mₑ": 0.79, "electron_masses_by_direction_mₑ": {"along b": 0.56, "along a": 0.56, "normal to the ab plane": 4.5}, "electron_density_of_states_mass_mₑ": 1.7, "effective_density_of_conduction_states_at_300_K_per_cm3": 5.7e+19, "conduction_bottom_at": "zone-boundary point k = (0.5, 0.5, −0.5)", "distance_to_the_next_conduction_band_eV": 0.02, "hole_mass_mₑ": 0.29, "hole_masses_by_direction_mₑ": {"normal to the ab plane": 0.19, "along a": 0.38, "along b": 0.39}, "hole_density_of_states_mass_mₑ": 0.29, "effective_density_of_valence_states_at_300_K_per_cm3": 3.9e+18, "valence_top_at": "zone-boundary point k = (0, 0, 0.5)", "distance_to_the_next_valence_band_eV": 0.79}, "structure": {"cell": {"a": 7.381, "b": 4.261, "c": 8.054, "beta": 107.78}, "sites": [["Tl", "1a", 0, 0, 0], ["Tl", "1e", 0.5, 0.5, 0], ["Nd", "1f", 0, 0.5, 0.5], ["Pm", "1g", 0.5, 0, 0.5], ["Se", "2m", 0.2393, 0, 0.7132], ["Se", "2n", 0.2641, 0.5, 0.2876]], "relaxed_in": "r²SCAN+rVV10", "starting_structure": "a calculated one from the Alexandria database"}, "ground_state": {"method": "r²SCAN+rVV10", "program": "our DFT code", "energy_above_hull_meV_per_atom": 0, "magnetic_order_without_4f_moments": "none"}, "run_times": {"this_property": ["Our DFT code, r²SCAN+rVV10 single point with band energies (8 atoms, 36 k-points, bands at 64 k-points): 19 s on 4 vCPUs (Intel Xeon).", "Our DFT code, r²SCAN+rVV10 single point with band energies, 5 runs (8 atoms, 36 k-points): from 6 s (bands at 320 k-points) to 19 s (bands at 283 k-points) on 16 vCPUs, summing to 54 s.", "BoltzTraP2, band interpolation and Boltzmann transport (8 atoms, 3 bands, 677 irreducible k-points): 48 s on 4 vCPUs (AMD EPYC).", "Together these used 19 vCPU-minutes."]}}